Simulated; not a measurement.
{"formula": "GeS", "space_group": "P6_3mc", "property": "phonon spectrum", "method": {"name": "harmonic phonons by finite displacements in r²SCAN+rVV10", "program": "The DFT code for the forces and phonopy 4.13 for the dynamical matrices, with our own scripts for the force constants, their interpolation and the sums", "known_error": "In our tests of r²SCAN on insulators without moments, the highest optical frequency at Γ, without any longitudinal shift, was typically 1.3% from the measured one (91 crystals) and the entropy at 298 K 1.2% (62), with nine in ten within about 6 and 4%, but one soft polar mode was 30% too low. Those tests had phonopy's usual interpolation, and not this one, which hasn't been tested against measurement. It's least sure for the softest sound waves, which it can make too stiff or too soft, and so for the displacements, above all in layers, chains or molecules."}, "notes": ["The force constants are from frozen waves at 8 distinct wavevectors, on a superlattice that is at least 13 Å across.", "The LO–TO splitting is from Born charges and ε∞ found by perturbation theory with r²SCAN.", "The optical frequencies at Γ are without the shift of the longitudinal modes.", "The sums over the modes are given whether or not the crystal survives to each temperature, and leave out anharmonicity and thermal expansion.", "An instability between the calculated wavevectors could be missed, as could a weak one to a uniform strain.", "The Debye temperature is that of a Debye spectrum with the same mean frequency, and can lie far from the usual one, which rests on the sound waves."], "caution": "The crystal's structure or ground state is in some doubt; see the notes after the results.", "values": {"has_imaginary_modes": false, "highest_frequency_cm-1": 380, "optical_frequencies_at_gamma_cm-1": [39, 39, 61, 242, 242, 242, 242, 367, 378], "highest_longitudinal_frequency_at_gamma_cm-1": 380, "frequencies_at_zone_boundary_cm-1": {"M": [25, 84, 95, 98, 124, 126, 230, 236, 285, 289, 324, 330], "A": [28, 28, 28, 28, 43, 43, 242, 242, 242, 242, 379, 379], "L": [75, 75, 90, 90, 126, 126, 233, 233, 288, 288, 328, 328]}, "dispersion_cm-1": {"(ζ, 0, 0)": {"ζ = 0": [0, 0, 0, 39, 39, 61, 242, 242, 242, 303, 367, 378], "ζ = 1/8*": [27, 37, 48, 54, 65, 80, 240, 241, 259, 301, 356, 364], "ζ = 1/4": [26, 54, 65, 78, 110, 119, 235, 239, 279, 297, 335, 343], "ζ = 3/8*": [26, 79, 81, 92, 124, 133, 231, 237, 282, 291, 325, 335], "ζ = 1/2": [25, 84, 95, 98, 124, 126, 230, 236, 285, 289, 324, 330]}, "(ζ, ζ, 0)": {"ζ = 0": [0, 0, 0, 39, 39, 61, 242, 242, 242, 303, 367, 378], "ζ = 1/6*": [32, 50, 87, 95, 115, 117, 241, 243, 284, 294, 330, 330], "ζ = 1/4": [50, 73, 115, 121, 121, 124, 252, 259, 287, 289, 306, 309], "ζ = 1/3*": [76, 76, 118, 118, 131, 131, 273, 273, 279, 285, 292, 292], "ζ = 1/2": [25, 84, 95, 98, 124, 126, 230, 236, 285, 289, 324, 330]}, "(0, 0, ζ)": {"ζ = 0": [0, 0, 0, 39, 39, 61, 242, 242, 242, 242, 378, 380], "ζ = 1/8*": [6, 6, 12, 38, 38, 60, 242, 242, 242, 242, 378, 380], "ζ = 1/4*": [13, 13, 23, 37, 37, 56, 242, 242, 242, 242, 378, 380], "ζ = 3/8*": [21, 21, 33, 33, 34, 51, 242, 242, 242, 242, 379, 379], "ζ = 1/2": [28, 28, 28, 28, 43, 43, 242, 242, 242, 242, 379, 379]}}, "density_of_states": {"bin_width_cm-1": 20, "percent_of_modes": [0, 6, 7, 8, 8, 9, 11, 0, 0, 0, 0, 7, 9, 3, 16, 4, 8, 2, 1]}, "mean_frequency_cm-1": 186, "mean_frequency_by_element_cm-1": {"Ge": 137, "S": 235}, "debye_temperature_of_the_mean_frequency_K": 357, "widest_gap_cm-1": 97, "branch_groups": [{"branches": 6, "range_cm-1": [0, 133], "kinetic_energy_percent": {"Ge": 76, "S": 24}}, {"branches": 6, "range_cm-1": [230, 380], "kinetic_energy_percent": {"S": 76, "Ge": 24}}], "zero_point_energy_meV_per_atom": 34.6, "vibrational_free_energy_meV_per_atom": {"50 K": 34, "100 K": 29, "200 K": 9, "298 K": -22, "600 K": -158, "1000 K": -397}, "vibrational_entropy_J_per_K_mol_atoms": {"50 K": 5.3, "100 K": 13.0, "200 K": 25.4, "298 K": 34.2, "600 K": 50.9, "1000 K": 63.4}, "isochoric_heat_capacity_J_per_K_mol_atoms": {"50 K": 7.9, "100 K": 14.5, "200 K": 20.9, "298 K": 22.9, "600 K": 24.4, "1000 K": 24.7}, "isochoric_specific_heat_at_298_K_J_per_g_K": 0.438, "mean_on_site_force_constant_N_per_m": {"Ge": 116, "S": 121}, "rms_displacement_along_one_axis_at_298_K_Å": {"Ge": 0.142, "S": 0.144}, "rms_displacement_along_one_axis_at_0_K_Å": {"Ge": 0.052, "S": 0.059}, "rms_displacement_by_axis_at_298_K_Å": {"Ge": {"c": 0.166, "perpendicular to c": 0.129}, "S": {"c": 0.197, "perpendicular to c": 0.108}}}, "measured": ["Measured on GeS (Pnma): heat capacity 47.4 J/(mol K) (298 K).", "Measured on GeS (Pnma): heat capacity 11.424 cal/(mol K) (298 K).", "Measured on GeS (Pnma): heat capacity 11.424 cal/(mol K), or 23.899 J/(K·mol of atoms) (298 K).", "Measured on GeS (Pnma): standard entropy 17 cal/(mol K) (298.15 K).", "Measured on GeS (orthorhombic, Pnma): standard entropy 35.5 J/(K·mol of atoms).", "Measured on GeS (orthorhombic, Pnma): standard entropy 71 J/(mol K)."], "structure": {"cell": {"a": 3.485, "c": 8.922}, "sites": [["Ge", "2a", 0, 0, 0], ["S", "2b", "1/3", "2/3", 0.1505]], "relaxed_in": "r²SCAN+rVV10", "starting_structure": "a calculated one from the Alexandria database"}, "ground_state": {"method": "r²SCAN+rVV10", "program": "dft", "energy_above_hull_meV_per_atom": 85, "magnetic_order": "none"}, "notes_on_the_results": {"notes": ["For the interpolation, each force constant, apart from the dipoles' part, which is summed by Ewald's method, is shared among its pair's periodic images, with weights that fall as the seventh power of their distance, and the shares are then adjusted to meet Born and Huang's conditions of rotational invariance and zero stress. That leaves the modes at the superlattice's own wavevectors as they were calculated.", "The zone's boundary is listed only where a wave doubles the cell. The softest mode there has 63% of its kinetic energy on Ge and 37% on S. S moves furthest.", "The dispersion's lines are in the reciprocal axes of the conventional cell, and run from Γ up to the wave that doubles the primitive cell. A point with * is interpolated, which is least sure for the lowest branches, and can make a real mode imaginary, or an imaginary one real. At ζ = 0 the longitudinal modes have their shift for that direction.", "The remaining notes are on the crystal's structure and ground state.", "Another structure of this formula, a measured one (COD 2107064) in space group Pnma, lies 65 meV per atom below the crystal.", "At its size, the gap in r²SCAN+rVV10 is typically 20 to 40% too narrow, by our tests, and can be under half the real one."]}, "run_times": {"this_property": ["r²SCAN+rVV10 single point (4 atoms, 864 k-points): 11 s on 4 vCPUs (AMD EPYC).", "r²SCAN+rVV10 single point, 28 runs: from 9 s (4 atoms, 864 k-points) to 37 s (16 atoms, 216 k-points) on 16 vCPUs, summing to 9.2 min.", "r²SCAN DFPT permittivity and Born charges with their ground state (4 atoms, 192 k-points, further k-points of its own for the field's response): 18 s on 4 vCPUs (Intel Xeon).", "phonopy, phonon spectrum and thermal properties from given force constants (4 atoms): 2 s on 4 vCPUs (AMD EPYC).", "phonopy, phonon spectrum and thermal properties from given force constants (4 atoms): 3 s on 1 vCPU (Intel Xeon).", "phonopy, phonon density of states from given force constants (4 atoms): 1 s on 1 vCPU (Intel Xeon).", "phonopy, phonon dispersion from given force constants (4 atoms): 1 s on 1 vCPU (Intel Xeon).", "Together these used 2.5 vCPU-hours."]}}